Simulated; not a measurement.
{"formula": "LaRh2GaP", "space_group": "P4/nmm", "property": "electric field gradients and quadrupole couplings", "method": {"name": "r²SCAN", "program": "dft", "known_error": "In our tests on 74 crystals, 83 quadrupole couplings of various elements lay typically 10% from the measured ones, and within 25% four times in five, though small ones can be far off."}, "notes": ["The gradients are for atoms at rest. Vzz is the tensor's principal value of largest size. A coupling is the size of eQVzz/h, for the isotope's tabulated quadrupole moment Q (Stone, IAEA, INDC(NDS)-0833, 2021). A site's number counts its element's sites in the structure's order."], "caution": "Some of these results are doubtful; see the notes after them.", "structure": {"origin_choice": 2, "cell": {"a": 4.119, "c": 10.382}, "sites": [["La", "2c", 0.25, 0.25, 0.2481], ["Rh", "2a", 0.75, 0.25, 0], ["Rh", "2c", 0.25, 0.25, 0.6485], ["Ga", "2b", 0.75, 0.25, 0.5], ["P", "2c", 0.25, 0.25, 0.8731]], "relaxed_in": "r²SCAN", "starting_structure": "a calculated one from the Open Quantum Materials Database"}, "values": {"sites": {"La": {"Vzz_1e21_V_per_m2": 5.71, "asymmetry": 0.0, "isotope": "139La", "quadrupole_coupling_size_MHz": 28.5, "highest_NQR_line_MHz": 6.1}, "Rh1": {"Vzz_1e21_V_per_m2": -1.86, "asymmetry": 0.0}, "Rh2": {"Vzz_1e21_V_per_m2": -3.72, "asymmetry": 0.0}, "Ga": {"Vzz_1e21_V_per_m2": -3.06, "asymmetry": 0.0, "Vzz_axis": "along c", "isotope": "69Ga", "quadrupole_coupling_size_MHz": 12.7, "highest_NQR_line_MHz": 6.34}, "P": {"Vzz_1e21_V_per_m2": -1.86, "asymmetry": 0.0}}}, "ground_state": {"method": "r²SCAN", "program": "dft", "energy_above_hull_meV_per_atom": 51, "magnetic_order": "none"}, "notes_on_the_results": {"notes": ["By Löwdin's projections, Ga's p orbital along the axis of Vzz holds 0.77 electrons, and the two across it 0.70 each on average. These counts move charge from anions to cations, so they compare only between sites with like neighbours, and to about 0.03 electron. In our tests an imbalance of under 0.2 electron followed the gradient poorly.", "At La, Rh1, Rh2 and P, a coarser mesh of k-points may change the gradient by up to a quarter, or by 0.04 × 10²¹ V/m² where it is small."]}, "run_times": {"this_property": ["r²SCAN single point with electric field gradients (10 atoms, 2,250 k-points): 18 s on 16 vCPUs (AMD EPYC).", "r²SCAN single point with electric field gradients (10 atoms, 1,024 k-points): 32 s on 4 vCPUs (AMD EPYC).", "r²SCAN single point (10 atoms, 486 k-points): 28 s on 4 vCPUs (AMD EPYC).", "Together these used 8.8 vCPU-minutes."]}}